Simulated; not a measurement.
{"formula": "RbPaF6", "space_group": "Cmme", "property": "one free layer's structure and bands, and the energy to peel it off the crystal", "method": {"name": "r²SCAN+rVV10, with HSE06 for the gap that is marked so", "program": "dft", "known_error": "In our tests its exfoliation energies lay within the wide scatter of measurements for three crystals and 35% under the one measurement for a fourth, the gaps of 11 monolayers were on average a fifth narrower than tunnelling spectra give on a substrate (which itself narrows them), and the ionisation energies of three dichalcogenides were within 0.15 eV of the usual values on a substrate, so that with the narrow gaps their affinities came out 0.4 to 0.6 eV too large, while wide-gap BN's ionisation energy was 1.5 eV too small. Those tests were all without HSE06."}, "notes": ["X lies along the layer's a, and Y along its b.", "The layer's other figures leave out spin–orbit coupling.", "The shortest contact between the crystal's layers is F–F.", "The layer was relaxed with about 14 Å of vacuum between its images, keeping its symmetry, and wasn't tested for distortions or unstable vibrations. Its cell is converged to about 0.3% by its stress, with any steps made between relaxations in fixed cells.", "The space group and the ground state are the bulk crystal's, as are the sizes of the errors in the later notes, though their warnings about the method hold for the layer too.", "The remaining notes are on the crystal's structure and ground state.", "Few compounds of Pa have been made, so a missing competing phase is likelier than usual.", "Where empty 5f levels set the gap, that in r²SCAN+rVV10 can be far narrower than a hybrid functional's, and we haven't tested it against measurement.", "With spin–orbit coupling a gap in r²SCAN+rVV10 is usually too narrow, so it needn't be nearer the real one than the gap without."], "caution": "Some of these results are doubtful; see the notes after them.", "structure": {"free_layer": {"layer_group_in_its_standard_setting": "pmam", "cell": {"a": 6.963, "b": 7.944, "gamma": 90.0}, "columns": ["element", "x", "y", "height_Å"], "atoms": [["Rb", 0.0055, 0.25, 0.0], ["Rb", 0.9945, 0.75, 0.0], ["Pa", 0.5, 0.0, 0.0], ["Pa", 0.5, 0.5, 0.0], ["F", 0.2553, 0.5078, -1.253], ["F", 0.2553, 0.9922, -1.253], ["F", 0.7447, 0.0078, -1.253], ["F", 0.7447, 0.4922, -1.253], ["F", 0.4888, 0.25, -1.184], ["F", 0.5112, 0.75, -1.184], ["F", 0.4888, 0.25, 1.184], ["F", 0.5112, 0.75, 1.184], ["F", 0.2553, 0.5078, 1.253], ["F", 0.2553, 0.9922, 1.253], ["F", 0.7447, 0.0078, 1.253], ["F", 0.7447, 0.4922, 1.253]], "relaxed_in": "r²SCAN+rVV10"}, "bulk_crystal": {"cell": {"a": 7.912, "b": 10.804, "c": 6.902}, "sites": [["Rb", "4g", 0, 0.25, 0.4826], ["Pa", "4e", 0.25, 0.25, 0], ["F", "8m", 0, 0.1406, 0.0379], ["F", "16o", 0.2239, 0.1341, 0.7552]], "relaxed_in": "r²SCAN+rVV10", "starting_structure": "a calculated one from the Materials Project"}}, "values": {"exfoliation_energy_meV_per_Å2": 5.6, "exfoliation_energy_meV_per_atom": 19, "exfoliation_energy_from_a_better_stacking_meV_per_Å2": 15.0, "layer_band_gap_eV": 4.7, "layer_gap_is_direct": null, "layer_least_direct_gap_eV": 4.72, "layer_least_direct_gap_at": "X", "layer_band_gap_hse06_eV": 6.49, "layer_band_gap_with_spin_orbit_eV": 4.49, "layer_ionisation_energy_eV": 9.92, "layer_electron_affinity_eV": 5.22, "layer_magnetic_order": "none", "layer_thickness_between_outermost_nuclei_Å": 2.51, "layer_strain_when_freed_percent": {"least": 0.4, "greatest": 0.9}, "layer_spacing_in_the_crystal_Å": 5.4, "shortest_contact_between_layers_Å": 2.93}, "ground_state": {"method": "r²SCAN+rVV10", "program": "dft", "energy_above_hull_meV_per_atom": 123, "magnetic_order": "none"}, "notes_on_the_results": {"notes": ["By an estimate from runs of rigid layers, the crystal would gain 9.4 meV/Å² by sliding its layers to another stacking.", "The layer's gap comes out indirect, with its valence top at X and its conduction bottom at Γ, but by under 0.1 eV, too little for the method to settle.", "In HSE06, by the DFT code, at the same positions and without spin–orbit coupling, the layer's gap is 6.49 eV, direct or nearly so. The crystal's gap in HSE06 is 6.38 eV.", "In the DFT code's r²SCAN+rVV10, the layer's gap is 4.49 eV with spin–orbit coupling and 4.70 eV without.", "The remaining notes are on the crystal's structure and ground state.", "The crystal lies 123 meV per atom above another structure of this formula, one from our own calculations in space group Cmme too but with its atoms arranged differently."]}, "run_times": {"this_property": ["r²SCAN+rVV10 single point, 21 runs (16 atoms): from 39 s to 85 s (both of those: 60 k-points) on 4 vCPUs (AMD EPYC), summing to 23 min.", "r²SCAN+rVV10 single point, 44 runs (16 atoms, 60 k-points): 18 to 29 s each on 16 vCPUs (AMD EPYC), summing to 17 min.", "r²SCAN+rVV10 relaxation in a fixed cell, 5 runs (16 atoms, 12 k-points, cell with vacuum): from 48 s (4 steps) to 2.0 min (10 steps) on 16 vCPUs (AMD EPYC), summing to 6.5 min.", "r²SCAN+rVV10 single point with band energies, 4 runs (16 atoms, 12 k-points, cell with vacuum): from 24 s (bands at 22 k-points) to 30 s (bands at 33 k-points) on 16 vCPUs (AMD EPYC), summing to 1.8 min.", "HSE06 single point with band energies (16 atoms, 8 k-points, bands at 1 k-point, cell with vacuum): 1.8 min on 32 vCPUs (AMD EPYC).", "HSE06 single point with band energies (16 atoms, 3×3×3 k-mesh, bands at 2 k-points): 39 s on 16 vCPUs (AMD EPYC).", "r²SCAN+rVV10+SOC single point with band energies, 2 runs (16 atoms, 8 k-points, cell with vacuum): 2.0 min (bands at 12 k-points) and 15 min (with a search for the band edges over many further k-points) on 16 vCPUs (AMD EPYC).", "Together these used 14 vCPU-hours."]}}